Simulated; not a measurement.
{"formula": "YRu2Ge2", "space_group": "I4/mmm", "property": "surface energy and work function", "of": {"face": "(1 0 1)", "termination": "half a plane of Y, with Ru at 0.97 Å beneath it as cut"}, "method": {"name": "r²SCAN on a slab", "program": "dft", "known_error": "In our r²SCAN tests, work functions were 0.2 eV too low on average and up to 0.7 (37 faces of 16 crystals), and five elements' mean surface energies within 21% of measurement; compounds' are untested."}, "notes": ["The surface stress is rough: in our test on one face of a metal, it went from 0.8 to 1.9 N/m with the mesh and the thickness.", "The cut leaves half of one plane on each side, and a face that ends in a whole plane can have very different values.", "The cut breaks 17.7 Y–Ge (3.26 Å), 17.7 Y–Ru (3.24 Å), 8.8 Ru–Ge (2.42 Å) and 8.8 Ru–Ru (3.00 Å) bonds per nm², for the two new faces together.", "The slab is bare and stoichiometric. A learned potential (PET-OMat) chose its cut and starting positions, from which r²SCAN relaxed it. A reconstruction may have been missed, and no other thickness was tried."], "structure": {"cell": {"a": 4.242, "c": 9.803}, "sites": [["Y", "2a", 0, 0, 0], ["Ru", "4d", 0, 0.5, 0.25], ["Ge", "4e", 0, 0, 0.3687]], "relaxed_in": "r²SCAN", "starting_structure": "a measured one from the Crystallography Open Database", "slab": {"atoms": 40, "thickness_A": 15.6, "surface_cell": {"a": 4.24, "b": 10.68, "gamma": 90.0}}}, "values": {"surface_energy_J_per_m2": 2.08, "work_function_eV": 3.78, "tensile_surface_stress_averaged_over_directions_N_per_m": 0.4, "outer_atoms_move_out_from_slab_middle_A": {"Y": -0.45}}, "ground_state": {"method": "r²SCAN", "program": "dft", "energy_above_hull_meV_per_atom": 0, "magnetic_order": "none"}, "notes_on_the_results": {"notes": ["Another cut of this face gives 1.97 J/m²."]}, "run_times": {"this_property": ["The learned potential PET-OMat, first guess at the structure, which DFT may not use (5 atoms): 9 s on 4 vCPUs (AMD EPYC).", "The learned potential PET-OMat, screening and relaxations of candidate slabs, 3 runs (at most 112 atoms): from 34 s (1 face) to 3.0 min (12 faces) on 16 vCPUs, summing to 4.2 min.", "r²SCAN relaxation in a fixed cell, 5 runs (cell with vacuum): from 13 s (15 atoms, 81 k-points, 5 steps) to 2.9 min (30 atoms, 45 k-points, 7 steps) on 16 vCPUs, summing to 4.7 min.", "r²SCAN single point, 4 runs: from 47 s to 86 s (both of those: 5 atoms, 2,366 k-points) on 4 vCPUs (Intel Xeon), summing to 4.2 min.", "r²SCAN single point, 6 runs: from 15 s (10 atoms, 1,326 k-points) to 50 s (40 atoms, 78 k-points, cell with vacuum) on 16 vCPUs (AMD EPYC), summing to 3.1 min.", "Together these used 3.5 vCPU-hours.", "These runs were for 5 cuts of its faces together."]}}